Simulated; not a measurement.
{"formula": "NiPt", "space_group": "P4/mmm", "property": "dilute substitutional solute", "of": {"solute": "Si"}, "method": {"name": "r²SCAN supercell, relaxed in a fixed cell and corrected for its strain", "program": "dft", "known_error": "In pure non-magnetic metals, plain r²SCAN missed 22 measured heats of solution by 0.13 eV on average and up to 0.5, 32 changes of volume by 0.6 Å³ and up to 3.8, with transition metals' the worst, and 18 bindings with a vacancy by 0.07 eV and up to 0.2, and all three heats at saturation were 0.3 to 0.7 eV too high; no compound was checked; no magnet was checked in this functional."}, "notes": ["One atom of Si took the place of one of Ni or Pt in a ferromagnetic supercell of 64 atoms that repeats every 10.5 Å, and the atoms were relaxed in the fixed cell. Each of two unlike sites was calculated.", "No site between the atoms was calculated. Each relaxation kept its starting symmetry, so a lower form with less would have been missed. Zero-point motion and the entropy of vibrations are left out.", "The values leave out spin–orbit coupling.", "The remaining notes are on the crystal's structure and ground state.", "r²SCAN can give a metal moments that are too large, or that the real one lacks, and can choose the wrong order."], "caution": "The crystal's structure or ground state is in some doubt; see the notes after the results.", "structure": {"cell": {"a": 2.71, "c": 3.572}, "sites": [["Ni", "1a", 0, 0, 0], ["Pt", "1d", 0.5, 0.5, 0.5]], "relaxed_in": "r²SCAN", "starting_structure": "a calculated one from the Materials Project"}, "values": {"replaces": "Ni", "heat_of_solution_from_its_element_eV": -1.53, "chemical_potential_of_the_replaced_atom_for_that_heat_from_its_element_eV": -0.16, "heat_of_solution_at_saturation_eV": 0.45, "change_of_volume_Å3_per_solute_atom": 2.2}, "ground_state": {"method": "r²SCAN", "program": "dft", "energy_above_hull_meV_per_atom": 0, "magnetic_order": "ferromagnetic"}, "notes_on_the_results": {"notes": ["Its heat of solution on Ni is −1.53 eV, counted from Si (space group Fd-3m), so dissolving it gives off heat. That is for the growth of the host that favours the solute most, with a chemical potential, counted from the element at 0 K, of −0.16 eV for Ni, in equilibrium with solid Ni₃Pt₅ from Alexandria. It would be −1.10 eV on Pt, in the growth that favours each. So those differences aren't site preferences. In a growth in which the host is poorest in Ni, the Si prefers the site of Ni to that of Pt by 0.55 eV. In a growth in which the host is poorest in Pt, the Si prefers the site of Ni to that of Pt by 0.33 eV. At saturation the heat on Ni is 0.45 eV, with chemical potentials, counted from the elements at 0 K, of −1.87 eV for Si and −0.05 eV for Ni, in equilibrium with solid Ni₃Pt from the Materials Project and solid Pt₂Si from the Materials Project. The higher that is, the less dissolves.", "Relaxing moves the nearest atoms: 8 Pt by 0.07 Å inwards on average; 4 Ni by 0.11 Å outwards on average. By the cell's stress and the host's bulk modulus, each atom of Si would swell the crystal by 2.2 Å³, or 16% of a mean atom's volume. The Si has next to no moment. It changes the crystal's net moment by −1.64 μB.", "The remaining notes are on the crystal's structure and ground state.", "Learned potentials relaxed some other structures of this formula and put them higher, and DFT didn't calculate them, so one may still be lower."]}, "run_times": {"this_property": ["Choice of a supercell: 3 s on 16 vCPUs (Intel Xeon).", "r²SCAN single point, 3 runs (2 atoms, 6,144 k-points, spin-polarised): 10 to 19 s each on 4 vCPUs (AMD EPYC), summing to 46 s.", "r²SCAN single point, 3 runs (64 atoms, 192 k-points, spin-polarised): 4.9 to 6.6 min each on 16 vCPUs (AMD EPYC), summing to 18 min.", "r²SCAN relaxation in a fixed cell, 4 runs (64 atoms, 3×3×3 k-mesh, spin-polarised): from 1.8 min (5 steps) to 3.1 min (8 steps) on 16 vCPUs (AMD EPYC), summing to 11 min.", "Together these used 7.7 vCPU-hours.", "Its runs, timed or not, include those on the perfect crystal, but not any shared ones behind its elements' energies and its competing phases."]}}